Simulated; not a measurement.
{"formula": "Ba2TiAs3", "space_group": "Cmcm", "property": "Bader charges", "method": {"name": "r²SCAN+rVV10, with Bader's analysis of the density", "program": "our DFT code", "known_error": "In our tests on over 100 crystals, our DFT code's and VASP's mean charges of an element differed by 0.01 e in the median, and by about 0.3 e at most, in perchlorates, where our DFT code's match a calculation with all the electrons."}, "notes": ["Sites are numbered by element in the order of the structure's list, and are given only where an element's atoms differ by 0.05 e or more.", "A Bader charge is not an oxidation state: in a salt it's usually smaller, and in an alloy it also counts how the atoms share the space.", "Our own script averages the atoms' charges, and gives any maximum of the density on a bond between two like atoms of a non-metal or metalloid to those atoms.", "Electrons between the atoms, as in an electride, count as an atom's unless the density has a maximum there."], "caution": "The crystal's structure or ground state is in some doubt; see the notes after the results.", "structure": {"cell": {"a": 12.637, "b": 9.186, "c": 5.845}, "sites": [["Ba", "8g", 0.1482, 0.1673, 0.25], ["Ti", "4c", 0, 0.5952, 0.25], ["As", "4c", 0, 0.8584, 0.25], ["As", "8e", 0.3491, 0, 0]], "relaxed_in": "r²SCAN+rVV10", "starting_structure": "a calculated one from the Alexandria database"}, "values": {"mean_charges_e": {"Ba": 1.31, "Ti": 1.46, "As": -1.36}, "charges_of_unlike_sites_e": {"As1": -1.57, "As2": -1.26}, "mean_basin_volumes_Å3": {"Ba": 28.2, "Ti": 11.3, "As": 34.0}}, "ground_state": {"method": "r²SCAN+rVV10", "program": "our DFT code", "energy_above_hull_meV_per_atom": 0, "magnetic_order": "antiferromagnetic", "kind_of_order_is_decided_in_this_method": false}, "notes_on_the_results": {"notes": ["The remaining notes are on the crystal's structure and ground state.", "The magnetic order is undecided, since the lowest states are too close to rank with confidence. Only some starts reach its moments, and DFT often gives such a metal moments that the real one lacks, so this one's may not be real."]}, "run_times": {"this_property": ["Our DFT code, r²SCAN+rVV10 single point with Bader charges (24 atoms, 144 k-points, spin-polarised): 3.0 min on 16 vCPUs (AMD EPYC)."]}}